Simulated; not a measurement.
{"title": "Selective deposition: binding and first reactions of SiMe₃(OMe) [methoxytrimethylsilane] on methylated amorphous SiO₂ (a model of SiOCH), with 2.8 Si–CH₃ and 1.4 OH per nm²", "notation": "A star marks what is bound to the surface. Me is methyl and OMe is methoxo.", "series": [{"series": "Selective deposition: SiMe₃(OMe) [methoxytrimethylsilane] on each surface", "what_changes": "the surface"}, {"series": "Selective deposition: each inhibitor on methylated amorphous SiO₂ (a model of SiOCH), with 2.8 Si–CH₃ and 1.4 OH per nm²", "what_changes": "the inhibitor"}], "method": {"slab": "The slab was cut from a glass that the learned potential PET-MAD-S 1.6 quenched from the melt, and that r²SCAN+rVV10 relaxed to zero stress. Its lower part is held, and the cut bonds there are capped with H or OH. That potential chose which silanols to condense, and CH₃ then took the place of four of the six OH that were left. One OH lies in the open, and the other is sheltered, on a Si that also bears a CH₃. r²SCAN+rVV10 relaxed that, and found none of a learned potential's annealed forms lower. For this record DFT relaxed all but the 34 held atoms of the slab's 109 (Si₂₉C₄H₂₀O₅₆), in a periodic cell of 12.05 by 12.04 Å at 91° (1.45 nm²) that is 32.5 Å high.", "dft": "Plane-wave PAW DFT, with a cutoff of 540 eV (around which the plane waves fade out), the Γ point alone, Gaussian smearing of 0.01 eV and a dipole correction. Each gas is one molecule in a box, at the same cutoff. Structures were converged on r²SCAN+rVV10's own forces, to 0.03 eV/Å unless a doubt says otherwise, by our optimiser, in which a learned potential only chooses the next point. Each energy is then a single point with a search for lower electronic states, magnetic ones included. The values in HSE06-D3(BJ), optB88-vdW, rev-vdW-DF2 and ωB97M-V are such single points on r²SCAN+rVV10's structures, and not those methods' own minima or saddles.", "search_for_poses": "Poses of the whole molecule were proposed by the learned potential PET-MAD-S 1.6.0 and another learned potential, from 240 starts and by brief heating. DFT relaxed 6 of the lowest. The bound state is the lowest that stayed whole, of those and of the reactions' own starts, and a lower one may exist.", "search_for_reactions": "The sorts of reaction were chosen by rule, from the molecule's groups and the face's sites. Each was searched with the potential PET-MAD (PET-MAD-S 1.6, learned from r²SCAN without spin), with D3(BJ) added, from many docked starts at a few sites of each kind and from the lowest poses, by climbing from half-made bonds and by driving them. A second search with a learned potential proposed further paths. DFT followed the likeliest paths of the likeliest sorts, going by their tops and by how firmly their products are held. A product is its own path's, and a lower one may lie at another site. A saddle has a negative curvature in DFT, and was followed down on both sides. No barrier was searched for between the gas, the bound state and a path's own start. A lower path, or another reaction altogether, may exist.", "warnings": "The optimiser's points go through the program's interface for dynamics, which can warn of a trajectory's energy whenever the search jumps to an unrelated structure. A real change of electronic state at a given structure shows against its single point, and is then listed as a doubt.", "states": "All of these are r²SCAN+rVV10's, unless a key names another method. An atom's number is its place in the cell, and a bonded neighbour is any atom within about 1.3 times the sum of the covalent radii, which at a saddle can be a mere contact. Energies count from the surface before the step, with any arriving gas far away. An imaginary wavenumber is from DFT's curvature along a direction that the optimiser's model gave, so its size is a lower limit. A slab's gap and edges are those of the whole thin slab at its k-points, surface states and underside included, so they aren't the material's own. Where a molecule has no bound empty level, its LUMO is a state of its box. The dipole is the whole cell's, and is positive where its positive end is on top. Lists of vibrations hold the other atoms still, and so can give a smaller imaginary one. Positions are those of the molecule and the atoms that hold it, with the vacuum along +z."}, "known_errors": ["This method's transition states missed our check against measurements: r²SCAN+rVV10 put 18 of 19, mostly of small molecules on silicon and metals, lower against the gas than experiments do, and was off by 0.38 eV on average (76% of their mean size, or 3.7 decades in a rate at 250 °C), and rev-vdW-DF2 by 0.30 eV (59%). A second check judged r²SCAN+rVV10's mean errors by pass marks that we fixed beforehand. Its measurements are mostly of small molecules, and its desorptions mostly of weakly bound ones, near 200 K. The 55 free-energy barriers to desorption from metals were 22% off, mostly too high, which passes, but is no better than guessing one value for all (rev-vdW-DF2 was 30% off, mostly too low, and misses). Without Au and Ag r²SCAN+rVV10's error is 32%, which would miss. The 31 on bare oxides and graphite were 18% off, which passes (rev-vdW-DF2 was 29% off, and misses). The 20 prefactors of desorption were 1.5 decades off, mostly too high, which only just passes, but is no better than guessing one value for all. The 16 free-energy barriers to a first reaction on metals were 26% off, mostly too low, which misses (rev-vdW-DF2 was 26% off, mostly too low, and misses). The 14 free-energy barriers to a layer's decomposition on metals were 51% off, mostly too high, which misses, and is no better than guessing one value for all (rev-vdW-DF2 was 50% off, and misses). The worst was four times too high, in a perfect layer that left its fragments no free site, and 3 more layers gave no value. The 10 chances that a precursor reacts at a collision were 4.2 decades off, too high in 8, which misses, and is no better than guessing one value for all (rev-vdW-DF2 was 4.0 decades off, too high in 8, and misses). About half of those references are our estimates from the dose that saturates a face, whereas the calculation is for its best site. The 12 chances that H₂ or CH₄ reacts at a collision with a metal were 1.6 decades off, too high in 12, which passes (rev-vdW-DF2 was 1.0 decades off, too high in 10, and passes). The 43 full layers' densities were 27% off, which misses. On metals the outcome was right for 42 of 43 molecules that react on heating, and 18 of 27 that leave whole, which misses. Another 5 of its slowest cases hadn't ended. No rate was checked for a precursor of Mo, Ru or Hf, on a native oxide, or for any precursor on a layer.", "In r²SCAN+rVV10, 39 bound states moved by 0.02 eV on average (1% of the binding), and by 0.2 eV at most. The tops of 34 fastest reactions moved by 0.11 eV (11% of the barrier): four were lower by 0.1 to 0.5 eV, and three were higher, the worst by 0.8 and 1.2 eV. Once a slower reaction's top fell by 0.5 eV, which made it the fastest. Both searches share their potentials and their rules for sites, so they can miss the same path.", "Outside the rates, energies are electronic ones, extrapolated to no smearing, with no zero-point, thermal or entropy terms and no spin–orbit coupling. They hold for this slab and coverage, and the slab's size wasn't varied for this case.", "The face is one ideal slab, without steps, defects or impurities other than any that its description names, and it carries one such molecule in each cell.", "These are calculated steps on ideal slabs, and no forecast of whether or where a film grows, even where the methods agree. A rule that we built on such steps called 22 of 50 published cases of selective deposition rightly (44%), where always saying “no selectivity” gets 25.", "The SiOCH slab may not be in its lowest form. "], "doubts": ["This is one patch of 1.5 nm² of one glass, whose sites differ from each other and from other patches'. It has strained small rings, and hollows about 5 Å deep. Its methyls are all on top, where a real low-k film also has them inside, and often pores."], "binding": {"value": {"quantity": "adsorption energy, which is negative where it binds. With its sign turned it's the barrier to desorption, if none lies in the way of adsorption", "eV": {"r²SCAN+rVV10": -0.88, "HSE06-D3(BJ)": -0.97, "optB88-vdW": -1.08, "rev-vdW-DF2": -0.85, "ωB97M-V": -0.91}, "agreement": "The slab's 5 methods with dispersion agree on the sign, and span 0.23 eV, or 26% of r²SCAN+rVV10's value."}, "relaxed_poses_above_the_lowest_in_r²SCAN+rVV10_eV": "0.00, 0.00, 0.06, 0.06, 0.24, 0.24. These are the relaxations' own energies, before any search for a lower magnetic state.", "held_by": "1 hydrogen bond between its O and the face's H", "shortest_distances_Å": {"its O to the face's H": 1.69}, "states": {"the surface alone": {"bonded_neighbours_Å": {"H107": "O106 0.96"}, "bader_charges_e": {"H107": 0.61}, "gap_eV": {"r²SCAN+rVV10": 6.29, "HSE06-D3(BJ)": 7.33}, "band_edges_from_the_vacuum_eV": {"r²SCAN+rVV10": {"highest_filled": -7.73, "lowest_empty": -1.43}, "HSE06-D3(BJ)": {"highest_filled": -8.57, "lowest_empty": -1.24}}, "dipole_e_Å": -0.13}, "the free molecule": {"bonded_neighbours_Å": {"Si110": "O124 1.65, C111 1.86, C115 1.87, C119 1.87", "O124": "C123 1.41, Si110 1.65"}, "bader_charges_e": {"Si110": 3.05, "O124": -1.42}, "homo_lumo_gap_eV": {"r²SCAN+rVV10": 6.26, "HSE06-D3(BJ)": 6.7}}, "the bound molecule": {"bonded_neighbours_Å": {"H107": "O106 0.98", "Si110": "O124 1.68, C111 1.85, C119 1.86, C115 1.87", "O124": "C123 1.43, Si110 1.68"}, "bader_charges_e": {"H107": 0.65, "Si110": 3.04, "O124": -1.4, "sum over the atoms from the gas": 0.04}, "gap_eV": {"r²SCAN+rVV10": 5.57, "HSE06-D3(BJ)": 6.5}, "dipole_e_Å": 0.09}}, "vibrations": {"method": "r²SCAN+rVV10, harmonic, with imaginary wavenumbers written as negative", "moving_atoms": "C4H13OSi", "zero_point_energy_less_the_reactants_eV": 0.06, "wavenumbers_per_cm": [3205, 3117, 3110, 3105, 3103, 3095, 3094, 3092, 3075, 3019, 3017, 3016, 2995, 1497, 1492, 1476, 1459, 1451, 1448, 1442, 1438, 1435, 1275, 1269, 1267, 1201, 1178, 1067, 1012, 871, 867, 857, 826, 769, 753, 706, 687, 686, 669, 604, 338, 300, 232, 213, 208, 189, 183, 167, 160, 142, 123, 89, 71, 66, 57, 32, 27]}, "positions_Å": "O106 11.11 0.91 15.90; H107 12.04 0.59 16.02; Si110 14.49 1.39 17.02; C111 14.82 2.39 15.50; H112 15.30 3.33 15.75; H113 13.89 2.62 14.97; H114 15.47 1.85 14.80; C115 13.45 2.34 18.24; H116 13.24 1.76 19.14; H117 13.97 3.26 18.56; H118 12.50 2.63 17.80; C119 16.05 0.77 17.83; H120 16.66 1.62 18.15; H121 16.64 0.18 17.13; H122 15.84 0.17 18.71; C123 13.33 -1.03 17.35; O124 13.58 0.08 16.48; H125 14.23 -1.63 17.47; H126 12.55 -1.65 16.90; H127 12.97 -0.69 18.33"}, "reactions": [{"sort": "exchange of its OMe with the face's O–H", "equation": "O–H* + SiMe₃(OMe) → O–SiMe₃* + MeOH", "reacting_bonds": {"where_the_path's_search_began": "at an OH bonded to one Si, with that group's own hydrogen", "bonds_to_form": ["H107–O124", "Si110–O106"], "bonds_to_break": ["O106–H107", "Si110–O124"]}, "outcome": "One saddle was found on the path.", "values": [{"quantity": "barrier, from the bound molecule to the highest saddle", "eV": {"r²SCAN+rVV10": 1.42, "HSE06-D3(BJ)": 1.47, "optB88-vdW": 1.41, "rev-vdW-DF2": 1.36, "ωB97M-V": 1.42}, "agreement": "The slab's 5 methods with dispersion span 0.11 eV, or 8% of r²SCAN+rVV10's value."}, {"quantity": "energy of the highest saddle, from the reactants apart", "eV": {"r²SCAN+rVV10": 0.53, "HSE06-D3(BJ)": 0.5, "optB88-vdW": 0.33, "rev-vdW-DF2": 0.52, "ωB97M-V": 0.51}, "agreement": "The slab's 5 methods with dispersion agree on the sign, and span 0.20 eV, or 38% of r²SCAN+rVV10's value."}, {"quantity": "reaction energy with all the products on the surface, from the reactants apart", "eV": {"r²SCAN+rVV10": -0.89, "HSE06-D3(BJ)": -0.98, "optB88-vdW": -1.06, "rev-vdW-DF2": -0.81, "ωB97M-V": -0.96}, "agreement": "The slab's 5 methods with dispersion agree on the sign, and span 0.25 eV, or 28% of r²SCAN+rVV10's value."}, {"quantity": "reaction energy with the by-product in the gas, from the reactants apart", "eV": {"r²SCAN+rVV10": -0.43, "HSE06-D3(BJ)": -0.56, "optB88-vdW": -0.53, "rev-vdW-DF2": -0.41, "ωB97M-V": -0.48}, "agreement": "The slab's 5 methods with dispersion agree on the sign, and span 0.15 eV, or 35% of r²SCAN+rVV10's value."}, {"quantity": "desorption energy of the by-product, which includes the surface's relaxation afterwards, with no barrier searched for", "eV": {"r²SCAN+rVV10": 0.46, "HSE06-D3(BJ)": 0.42, "optB88-vdW": 0.54, "rev-vdW-DF2": 0.4, "ωB97M-V": 0.48}, "agreement": "The slab's 5 methods with dispersion agree on the sign, and span 0.14 eV, or 30% of r²SCAN+rVV10's value."}], "states": [{"state": "the path's start", "is": "a minimum", "energy_eV": -0.82, "lengths_Å": {"H107–O124": 1.69, "Si110–O106": 3.55, "O106–H107": 0.99, "Si110–O124": 1.68}, "bonded_neighbours_Å": {"O106": "H107 0.99, Si71 1.60", "H107": "O106 0.99", "Si110": "O124 1.68, C119 1.85, C111 1.86, C115 1.87", "O124": "C123 1.43, Si110 1.68"}, "bader_charges_e": {"O106": -1.5, "H107": 0.65, "Si110": 3.04, "O124": -1.4, "sum over the atoms from the gas": 0.04}, "gap_eV": {"r²SCAN+rVV10": 5.53, "HSE06-D3(BJ)": 6.46}, "dipole_e_Å": 0.05}, {"state": "the saddle", "is": "a saddle", "energy_eV": 0.53, "lengths_Å": {"H107–O124": 1.02, "Si110–O106": 2.08, "O106–H107": 1.51, "Si110–O124": 1.87}, "angles_deg": {"O106–H107–O124": 125, "Si110–O124–H107": 92, "H107–O106–Si110": 72, "O124–Si110–O106": 70}, "imaginary_wavenumber_per_cm": 194, "bonded_neighbours_Å": {"O106": "Si71 1.58, Si110 2.08", "H107": "O124 1.02", "Si110": "C115 1.87, C119 1.87, C111 1.90, O124 1.87, O106 2.08", "O124": "H107 1.02, C123 1.44, Si110 1.87"}, "bader_charges_e": {"O106": -1.6, "H107": 0.65, "Si110": 3.02, "O124": -1.31}, "gap_eV": {"r²SCAN+rVV10": 5.15, "HSE06-D3(BJ)": 5.98}, "dipole_e_Å": 0.0}, {"state": "the path's end", "is": "a minimum", "energy_eV": -0.89, "lengths_Å": {"H107–O124": 0.96, "Si110–O106": 1.67, "O106–H107": 2.03, "Si110–O124": 3.51}, "bonded_neighbours_Å": {"O106": "Si71 1.61, Si110 1.67", "H107": "O124 0.96", "Si110": "O106 1.67, C111 1.85, C115 1.86, C119 1.86", "O124": "H107 0.96, C123 1.42"}, "bader_charges_e": {"O106": -1.68, "H107": 0.58, "Si110": 3.05, "O124": -1.15}, "gap_eV": {"r²SCAN+rVV10": 5.18, "HSE06-D3(BJ)": 6.26}, "dipole_e_Å": 0.14}, {"state": "the surface after the step", "is": "a minimum", "lengths_Å": {"Si110–O106": 1.65}, "bonded_neighbours_Å": {"O106": "Si71 1.60, Si110 1.65", "Si110": "O106 1.65, C111 1.86, C115 1.86, C119 1.86"}, "bader_charges_e": {"O106": -1.69, "Si110": 3.06}, "gap_eV": {"r²SCAN+rVV10": 5.86, "HSE06-D3(BJ)": 6.73}, "band_edges_from_the_vacuum_eV": {"r²SCAN+rVV10": {"highest_filled": -7.04, "lowest_empty": -1.17}, "HSE06-D3(BJ)": {"highest_filled": -7.71, "lowest_empty": -0.98}}, "dipole_e_Å": 0.06}, {"state": "the leaving gas", "is": "a molecule of CH₄O", "lengths_Å": {"H107–O124": 0.96}, "bonded_neighbours_Å": {"H107": "O124 0.96", "O124": "H107 0.96, C123 1.42"}, "bader_charges_e": {"H107": 0.56, "O124": -1.11}, "homo_lumo_gap_eV": {"r²SCAN+rVV10": 6.43, "HSE06-D3(BJ)": 7.07}}], "vibrations_at_its_top": {"method": "r²SCAN+rVV10, harmonic, with imaginary wavenumbers written as negative", "moving_atoms": "C4H13O2Si", "zero_point_energy_less_the_reactants_eV": 0.05, "wavenumbers_per_cm": [3173, 3136, 3123, 3108, 3106, 3091, 3084, 3083, 3041, 3023, 3018, 3003, 2824, 1494, 1487, 1470, 1460, 1456, 1453, 1446, 1444, 1438, 1277, 1270, 1264, 1221, 1182, 1103, 1036, 964, 867, 865, 836, 814, 794, 730, 710, 670, 652, 617, 487, 402, 363, 310, 271, 256, 240, 213, 193, 166, 159, 144, 136, 123, 116, 92, 59, 26, 12, -199]}, "positions_Å": {"the saddle": "Si71 10.36 0.74 14.54; O106 11.31 0.95 15.78; H107 12.80 0.97 15.55; Si110 12.23 0.04 17.41; C111 13.57 -0.75 18.49; H112 13.09 -1.17 19.38; H113 14.34 -0.06 18.84; H114 14.08 -1.58 17.98; C115 11.70 1.53 18.40; H116 10.66 1.80 18.19; H117 11.83 1.36 19.47; H118 12.30 2.40 18.13; C119 11.04 -1.38 17.18; H120 11.07 -2.06 18.04; H121 11.28 -1.97 16.30; H122 10.01 -1.02 17.05; C123 14.79 1.05 16.30; O124 13.49 0.45 16.09; H125 14.70 1.89 16.99; H126 15.16 1.38 15.34; H127 15.44 0.29 16.71", "the surface after the step": "Si71 10.33 0.72 14.50; O106 11.25 0.91 15.79; Si110 11.53 0.46 17.36; C111 12.15 -1.29 17.36; H112 12.30 -1.66 18.38; H113 13.11 -1.38 16.84; H114 11.45 -1.97 16.87; C115 12.81 1.63 18.02; H116 12.44 2.66 18.02; H117 13.10 1.38 19.04; H118 13.71 1.61 17.40; C119 9.93 0.60 18.29; H120 10.06 0.33 19.34; H121 9.17 -0.06 17.87; H122 9.54 1.62 18.25"}}], "rates": {"about": "Rates are by transition-state theory, from each named method's energies on r²SCAN+rVV10's structures, with a value for each temperature. The spread is the range of the methods' logarithms. rev-vdW-DF2 and optB88-vdW are close kin, so their agreement shows little. Gases are ideal, with their translation, rigid rotation, symmetry number and spin. Calculated vibrations are r²SCAN+rVV10's harmonic ones, of the whole molecule and of the surface's light atoms that it engages. A small imaginary one counts as real, and any under 50 cm⁻¹ is raised to that. Every site is taken to cover 0.2 nm², to match the calculated one, to ignore its neighbours and to trap each molecule that strikes it while it's empty. Desorption follows from that by detailed balance. “At once” marks a constant over kT/h, about 10¹³ s⁻¹, where this theory fails and no spread is given. A reaction's rate is how fast an unreacted site is converted for good, if that were its only reaction. A product can fall back until its by-product leaves, or until a further step uses it up, which is assumed to take a second. Only the time that a site spends unreacted is counted, so a rate can exceed that step's. The rate includes the wait for a molecule, so it can't exceed the collisions, and methods that all reach that limit may still differ on the barrier. Tunnelling, other conformers and a weakly bound molecule's free gliding are left out, so the spread isn't the whole error. These are single steps on an ideal face, and not rates of growth.", "celsius": [150, 250, 350, 450], "gas_pressure_Pa": 10, "log10_collisions_with_a_site_per_second": [4.4, 4.4, 4.3, 4.3], "the_whole_molecule": {"vibrations": "calculated", "entropy_of_adsorption_J_per_mol_K_at_250_C_and_1_bar": -192, "desorption": {"log10_prefactor_per_second_at_250_C": 18.2, "arrhenius_activation_energy_eV_at_250_C": {"r²SCAN+rVV10": 0.78, "rev-vdW-DF2": 0.74, "optB88-vdW": 0.97, "HSE06-D3(BJ)": 0.87, "ωB97M-V": 0.8}, "log10_rate_constant_per_second": {"r²SCAN+rVV10": [8.9, 10.7, 11.9, 12.7], "rev-vdW-DF2": [9.3, 11.0, 12.2, 13.0], "optB88-vdW": [6.5, 8.8, 10.3, 11.3], "HSE06-D3(BJ)": [7.8, 9.8, 11.2, 12.1], "ωB97M-V": [8.6, 10.5, 11.7, 12.5], "spread": [2.8, 2.2, 1.9, 1.7]}}, "log10_share_of_sites_taken_if_it_did_not_react": {"r²SCAN+rVV10": [-4.5, -6.3, -7.6, -8.4], "rev-vdW-DF2": [-4.9, -6.7, -7.9, -8.7], "optB88-vdW": [-2.1, -4.4, -6.0, -7.1], "HSE06-D3(BJ)": [-3.4, -5.5, -6.8, -7.8], "ωB97M-V": [-4.2, -6.1, -7.4, -8.3], "spread": [2.8, 2.3, 1.9, 1.6]}}, "reactions": [{"equation": "O–H* + SiMe₃(OMe) → O–SiMe₃* + MeOH", "vibrations": "calculated", "over_its_transition_state_from_the_bound_molecule": {"log10_prefactor_per_second_at_250_C": 11.7, "arrhenius_activation_energy_eV_at_250_C": {"r²SCAN+rVV10": 1.4, "rev-vdW-DF2": 1.35, "optB88-vdW": 1.4, "HSE06-D3(BJ)": 1.46, "ωB97M-V": 1.41}, "log10_rate_constant_per_second": {"r²SCAN+rVV10": [-5.0, -1.8, 0.4, 1.9], "rev-vdW-DF2": [-4.4, -1.3, 0.8, 2.3], "optB88-vdW": [-4.9, -1.7, 0.4, 2.0], "HSE06-D3(BJ)": [-5.7, -2.4, -0.1, 1.5], "ωB97M-V": [-5.1, -1.9, 0.3, 1.9], "spread": [1.3, 1.1, 0.9, 0.8]}}, "log10_reverse_rate_constant_per_second": {"r²SCAN+rVV10": [-5.5, -2.4, -0.2, 1.3], "rev-vdW-DF2": [-4.3, -1.4, 0.6, 2.0], "optB88-vdW": [-5.1, -2.0, 0.1, 1.6], "HSE06-D3(BJ)": [-6.2, -2.9, -0.7, 0.9], "ωB97M-V": [-6.1, -2.8, -0.6, 1.0], "spread": [1.9, 1.5, 1.3, 1.1]}, "desorption_of_its_by_product": {"log10_prefactor_per_second_at_250_C": 15.9, "arrhenius_activation_energy_eV_at_250_C": {"r²SCAN+rVV10": 0.35, "optB88-vdW": 0.42, "HSE06-D3(BJ)": 0.31, "ωB97M-V": 0.36}, "log10_rate_constant_per_second": {"r²SCAN+rVV10": [11.8, 12.6, 13.1, "at once"], "rev-vdW-DF2": [12.5, "at once", "at once", "at once"], "optB88-vdW": [10.9, 11.9, 12.5, 12.9], "HSE06-D3(BJ)": [12.2, 12.9, "at once", "at once"], "ωB97M-V": [11.6, 12.4, 13.0, "at once"], "spread": [1.6, null, null, null]}}, "log10_chance_that_a_colliding_molecule_reacts_before_it_leaves": {"r²SCAN+rVV10": [-13.9, -12.5, -11.5, -10.8], "rev-vdW-DF2": [-13.7, -12.3, -11.4, -10.7], "optB88-vdW": [-11.4, -10.5, -9.8, -9.3], "HSE06-D3(BJ)": [-13.5, -12.2, -11.2, -10.6], "ωB97M-V": [-13.7, -12.3, -11.4, -10.7], "spread": [2.5, 2.0, 1.7, 1.5]}, "log10_rate_per_site_per_second": {"r²SCAN+rVV10": [-9.5, -8.2, -7.2, -6.5], "rev-vdW-DF2": [-9.3, -8.0, -7.1, -6.4], "optB88-vdW": [-7.1, -6.2, -5.5, -5.1], "HSE06-D3(BJ)": [-9.1, -7.8, -6.9, -6.3], "ωB97M-V": [-9.3, -8.0, -7.1, -6.4], "spread": [2.4, 2.0, 1.7, 1.4]}}]}, "run_times": ["placing of the adsorbate's starts, by geometry alone: 4 s on 4 vCPUs (AMD EPYC).", "relaxations with a learned potential, and not DFT, 2 runs (127 atoms): 1 to 52 s each on one shared H100.", "anneals by molecular dynamics, and relaxations with a learned potential, and not DFT, 2 runs (121 to 127 atoms): 11 to 60 s each on one shared H100.", "search for poses with the learned potential PET-MAD-S 1.6.0 and D3 (127 atoms): 2,221 s on 16 vCPUs (AMD EPYC).", "r²SCAN+rVV10 relaxation, with the learned potential PET-MAD choosing the steps, 11 runs (109 to 127 atoms): 42 to 153 s each on 16 vCPUs (AMD EPYC, Intel Xeon).", "r²SCAN+rVV10 single point, with a search for lower electronic states, 9 runs (109 to 127 atoms): 48 to 103 s each on 16 vCPUs (AMD EPYC).", "r²SCAN+rVV10 relaxation of a molecule in the DFT code, with the learned potential PET-MAD choosing the steps, 2 runs (6 to 18 atoms): 22 to 30 s each on 8 vCPUs (AMD EPYC, Intel Xeon).", "r²SCAN+rVV10 single point of a molecule in the DFT code, with a search for lower electronic states, 2 runs (6 to 18 atoms): 24 to 29 s each on 8 vCPUs (AMD EPYC).", "search for the step's paths with the learned potential PET-MAD and D3(BJ) (127 atoms): 5,010 s on 16 vCPUs (AMD EPYC).", "first guesses at the step's saddles with the learned potential PET-MAD and D3(BJ) (127 atoms): 622 s on 16 vCPUs (AMD EPYC).", "searches for saddles and their ends with a learned potential, and not DFT, 3 runs (127 atoms): 25 to 103 s each on one shared H100.", "turning groups about their bonds, with no energies: 3 s on 4 vCPUs (AMD EPYC).", "checks of the proposed structures with the learned potential PET-MAD and D3(BJ) (127 atoms): 220 s on 8 vCPUs (AMD EPYC).", "r²SCAN+rVV10 search for saddles and their ends in the DFT code, with the learned potential PET-MAD choosing the steps (127 atoms): 1,286 s on 16 vCPUs (AMD EPYC).", "rev-vdW-DF2 single point of a molecule in the DFT code, with a search for lower electronic states, 2 runs (6 to 18 atoms): 25 to 45 s each on 8 vCPUs (AMD EPYC).", "optB88-vdW single point of a molecule in the DFT code, with a search for lower electronic states, 2 runs (6 to 18 atoms): 23 to 34 s each on 8 vCPUs (AMD EPYC).", "HSE06-D3(BJ) single point of a molecule in the DFT code, with a search for lower electronic states, 2 runs (6 to 18 atoms): 25 to 57 s each on 8 vCPUs (AMD EPYC).", "ωB97M-V single point of a molecule in the DFT code, with a search for lower electronic states, 2 runs (6 to 18 atoms): 65 to 169 s each on 8 vCPUs (AMD EPYC, Intel Xeon).", "rev-vdW-DF2 single point, with a search for lower electronic states, 2 runs (109 to 127 atoms): 34 to 70 s each on 16 vCPUs (AMD EPYC).", "optB88-vdW single point, with a search for lower electronic states, 2 runs (109 to 127 atoms): 43 to 68 s each on 16 vCPUs (AMD EPYC).", "HSE06-D3(BJ) single point, with a search for lower electronic states, 2 runs (109 to 127 atoms): 16 to 17 s each on one H200.", "ωB97M-V single point, with a search for lower electronic states, 2 runs (109 to 127 atoms): 32 to 33 s each on one H200.", "rev-vdW-DF2 single points on 4 structures in the DFT code, with a search for lower electronic states (127 atoms): 175 s on 16 vCPUs (AMD EPYC).", "optB88-vdW single points on 4 structures in the DFT code, with a search for lower electronic states (127 atoms): 284 s on 16 vCPUs (AMD EPYC).", "HSE06-D3(BJ) single points on 4 structures in the DFT code, with a search for lower electronic states (127 atoms): 60 s on one H200.", "ωB97M-V single points on 4 structures in the DFT code, with a search for lower electronic states (127 atoms): 107 s on one H200.", "r²SCAN+rVV10 force constants by finite differences in the DFT code, 9 runs (109 to 127 atoms): 55 to 1,059 s each on 16 vCPUs (AMD EPYC, Intel Xeon).", "r²SCAN+rVV10 force constants by finite differences in the DFT code, 2 runs (6 to 18 atoms): 156 to 855 s each on 8 vCPUs (AMD EPYC)."]}